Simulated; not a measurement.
{"formula": "TiNi2Pt9", "space_group": "P4/mmm", "property": "magnetocrystalline anisotropy and orbital moments", "method": {"name": "r²SCAN with spin–orbit coupling, by second variation with a local stand-in for r²SCAN's exchange–correlation kernel in the spins' response", "program": "dft", "known_error": "On 20 ferromagnetic metals in our tests, given their measured structures and orders, it had the measured easy direction for 15 and the anisotropy constant within a factor of two for 10, but another order can reverse its sign."}, "notes": ["Orbital moments are means over a site's atoms, within atomic spheres, in second variation, and positive where parallel to the atom's spin.", "With so heavy an element, second variation can be a third off a self-consistent result.", "The finest k-mesh has 3,969 points, with 190 empty bands and a smearing of 0.1 eV.", "The anisotropy is for 0 K, and includes the dipolar energy. We haven't tested the orbital moments against measurements.", "The remaining notes are on the crystal's structure and ground state.", "r²SCAN can give a metal moments that are too large, or that the real one lacks, and can choose the wrong order."], "structure": {"cell": {"a": 3.881, "c": 11.583}, "sites": [["Ti", "1a", 0, 0, 0], ["Ni", "2g", 0, 0, 0.3402], ["Pt", "1c", 0.5, 0.5, 0], ["Pt", "2e", 0, 0.5, 0.5], ["Pt", "2h", 0.5, 0.5, 0.3336], ["Pt", "4i", 0, 0.5, 0.1672]], "relaxed_in": "r²SCAN", "starting_structure": "a calculated one from the Alexandria database"}, "values": {"anisotropy_constant_MJ_per_m3": 0.87, "anisotropy_energy_meV_per_magnetic_atom": 0.47, "easy_axis": "c", "direction_is_clear_of_the_k_point_error": true, "orbital_moments_μB": {"spins along c": {"Ti": 0.005, "Ni": 0.024}, "spins along a": {"Ti": 0.005, "Ni": 0.032}}}, "ground_state": {"method": "r²SCAN", "program": "dft", "energy_above_hull_meV_per_atom": 27, "magnetic_order": "antiferromagnetic"}, "notes_on_the_results": {"notes": ["In the calculated order, spins are opposed in all of the Ni–Ni pairs at 3.70 Å and in all at 3.88 Å. The real crystal's pattern can be another.", "Spin–orbit coupling is added to the collinear state by second variation. In r²SCAN the spin moments within atomic spheres are Ti ±0.05, Ni ±1.02 μB.", "The easy axis is c. Spins at right angles to it, along a, cost 0.47 meV per magnetic atom more, so K = 0.87 MJ/m³, to within about 0.08 from the k-points and their smearing.", "In meV per magnetic atom, the energy along a less that along c is made of +0.47 from spin–orbit coupling in second variation and +0.00 from the dipolar fields of every atom's moment (without a sample's shape). Half the change in each element's spin–orbit energy is Ti −0.01, Ni −0.23, Pt +0.72. That splits what two elements cause together equally between them, and would add up to the first part if second order were exact."]}, "run_times": {"this_property": ["r²SCAN single point with force-theorem magnetic anisotropy, 3 runs (24 atoms, 147 k-points, spin-polarised): from 1.9 min to 36 min (3,969-point k-mesh for the non-self-consistent bands) on 16 vCPUs, summing to 47 min.", "pymatgen, Ewald sums of magnetic dipoles: 1 s on 4 vCPUs (AMD EPYC).", "Together these used 13 vCPU-hours."]}}